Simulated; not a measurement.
{"formula": "CaTi4S8", "space_group": "R-3m", "property": "plasma frequency and Fermi velocity", "method": {"name": "r²SCAN", "program": "The DFT code and BoltzTraP2 26.3.1", "known_error": "In our tests on 28 metals, its plasma frequencies missed the measured ones by 13% in the median and were mostly too high, most of all in the magnets Fe and FeSn, at 1.7 and 2.6 times the measured."}, "notes": ["BoltzTraP2 interpolated the bands from 264 irreducible k-points. The sums over the Fermi surface are at 300 K, without spin–orbit coupling. The plasma frequency is Drude's, unscreened. All electrons are taken to have one mean free path λ, which isn't calculated. Correlations that make electrons heavier are left out.", "These are the figures of the magnetic order that is given, and can change much with that order."], "caution": "The crystal's structure or ground state is in some doubt; see the notes after the results.", "values": {"plasma_frequency_eV": 2.57, "rms_fermi_velocity_1e5_m_per_s": 3.6, "resistivity_times_mean_free_path_1e-16_ohm_m2": 27.5, "lowest_plasma_frequency_eV": 0.79, "highest_plasma_frequency_eV": 3.1, "resistivity_times_mean_free_path_along_best_axis_1e-16_ohm_m2": 19.0, "resistivity_times_mean_free_path_along_worst_axis_1e-16_ohm_m2": 256, "spin_polarisation_of_current_percent": 13}, "structure": {"cell": {"a": 6.878, "c": 20.168}, "sites": [["Ca", "3a", 0, 0, 0], ["Ti", "3b", 0, 0, 0.5], ["Ti", "9d", 0.5, 0, 0.5], ["S", "6c", 0, 0, 0.2361], ["S", "18h", 0.165, 0.835, 0.5711]], "relaxed_in": "r²SCAN", "starting_structure": "a calculated one from the Materials Project"}, "ground_state": {"method": "r²SCAN", "program": "dft", "energy_above_hull_meV_per_atom": 0, "magnetic_order": "ferromagnetic", "kind_of_order_is_decided_in_this_method": false}, "notes_on_the_results": {"notes": ["The plasma frequency is 3.10 eV in the ab plane and 0.79 along c, with a root mean square of 2.57.", "The resistivity times λ is 19.0 × 10⁻¹⁶ Ω m² in the ab plane and 256 along c, with a harmonic mean of 27.5.", "The mean plasma frequency is 1.93 eV for the majority spin and 1.70 eV for the minority spin, which add in squares. In these sums the two spins have 0.19 and 0.22 states per eV and atom, with root-mean-square velocities of 3.95 and 3.26 × 10⁵ m/s. With one relaxation time, the current's spin polarisation is 13%, in favour of the majority spin.", "The remaining notes are on the crystal's structure and ground state.", "The magnetic order is undecided, since the lowest states are too close to rank with confidence. DFT often gives a metal weak moments that the real one lacks, so this one's may not be real."]}, "run_times": {"this_property": ["r²SCAN single point with band energies, 5 runs (13 atoms, 7×7×7 k-mesh, spin-polarised): from 16 s (bands at 40 k-points) to 38 s (bands at 320 k-points) on 16 vCPUs (AMD EPYC), summing to 2.4 min.", "BoltzTraP2, band interpolation and Boltzmann transport, 3 runs (13 atoms, 11 bands): from 3 s (40 irreducible k-points) to 5 s (264 irreducible k-points) on 4 vCPUs (AMD EPYC), summing to 12 s.", "Together these used 39 vCPU-minutes."]}}